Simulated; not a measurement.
{"formula": "ThNCl", "space_group": "P4/nmm", "property": "Bader charges", "method": {"name": "r²SCAN, with Bader's analysis of the density", "program": "our DFT code", "known_error": "In our tests on over 100 crystals, our DFT code's and VASP's mean charges of an element differed by 0.01 e in the median, and by about 0.3 e at most, in perchlorates, where our DFT code's match a calculation with all the electrons."}, "notes": ["A Bader charge is not an oxidation state: in a salt it's usually smaller, and in an alloy it also counts how the atoms share the space.", "Our own script averages the atoms' charges, and gives any maximum of the density on a bond between two like atoms of a non-metal or metalloid to those atoms.", "The values leave out spin–orbit coupling.", "The remaining notes are on the crystal's structure and ground state.", "The gap in r²SCAN is typically 20 to 30% too narrow, by our tests."], "values": {"mean_charges_e": {"Th": 2.5, "N": -1.71, "Cl": -0.79}, "mean_basin_volumes_Å3": {"Th": 19.6, "N": 13.3, "Cl": 25.8}}, "structure": {"origin_choice": 2, "cell": {"a": 4.089, "c": 7.01}, "sites": [["Th", "2c", 0.25, 0.25, 0.1646], ["N", "2a", 0.75, 0.25, 0], ["Cl", "2c", 0.25, 0.25, 0.6227]], "relaxed_in": "r²SCAN", "starting_structure": "a calculated one from the Materials Project"}, "ground_state": {"method": "r²SCAN", "program": "our DFT code", "energy_above_hull_meV_per_atom": 0, "magnetic_order": "none"}, "run_times": {"this_property": ["Our DFT code, r²SCAN single point with Bader charges (6 atoms, 384 k-points): 4 s on 4 vCPUs (AMD EPYC)."]}}